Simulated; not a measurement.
{"formula": "Cs2NaMoBr6", "space_group": "Fm-3m", "property": "magnetocrystalline anisotropy and orbital moments", "method": {"name": "r²SCAN with spin–orbit coupling, in the projected form, by second variation", "program": "dft", "known_error": "On insulators with first-row d³ or high-spin d⁵ ions in our tests, it missed the measured anisotropy by up to 0.35 meV per magnetic atom. On eight of those in the DFT code, second variation missed by up to 0.13 meV, which was half of that crystal's measured value, and gave the wrong sign for one with a tiny anisotropy. r²SCAN has no unique form for spins that can tilt. On 60 random magnets with small cells, in the DFT code but with older PAW data and coarser k-meshes, the spin–orbit part in its multicollinear form, which we trust less, differed from the projected form's by a median of 21%, and had the other sign for 6. In the projected form, second variation came within 10% of self-consistent runs for 56 of the 58 of those that had both."}, "notes": ["Spin–orbit coupling is added to the collinear state by second variation. In r²SCAN the spin moments within atomic spheres are Mo ±2.21 μB. This calculation leaves out the U, so its moments and gap differ from the ground state's. Without spin–orbit coupling, and on a rough k-mesh, the gap is about 2.4 eV.", "With 4d and 5d ions we have set three insulators against measurements, whose sizes are uncertain by a factor of two or three. For SrRu₂O₆ and NaOsO₃ r²SCAN gave the measured easy axis, but a smaller size, by up to about five times, or fifteen with canting left out. For (NH₄)₂ReF₆, with rubidium standing in for its ammonium, it gave about twice the size that a powder's susceptibility suggests, and the other sign.", "The anisotropy is for 0 K, and includes the dipolar energy. We haven't tested the orbital moments against measurements.", "The remaining notes are on the crystal's structure and ground state.", "r²SCAN+U+rVV10 can choose the wrong magnetic order, or give one to a crystal that really has none."], "caution": "Some of these results are doubtful; see the notes after them.", "structure": {"cell": {"a": 10.935}, "sites": [["Cs", "8c", 0.25, 0.25, 0.25], ["Na", "4a", 0, 0, 0], ["Mo", "4b", 0.5, 0.5, 0.5], ["Br", "24e", 0.2607, 0, 0]], "relaxed_in": "r²SCAN+U+rVV10 (U = 2.7 eV on Mo)", "starting_structure": "a calculated one from the Materials Project"}, "values": {"anisotropy_constant_MJ_per_m3": -0.0014, "anisotropy_energy_meV_per_magnetic_atom": -0.0028, "easy_plane_at_right_angles_to": "c", "direction_is_clear_of_the_known_error": false, "orbital_moments_μB": {"spins along c": {"Mo": -0.019}, "spins along a": {"Mo": -0.019}}}, "ground_state": {"method": "r²SCAN+U+rVV10", "program": "dft", "energy_above_hull_meV_per_atom": 0, "magnetic_order": "antiferromagnetic"}, "notes_on_the_results": {"notes": ["In the calculated order, spins are opposed in 2/3 of the Mo–Mo pairs at 7.73 Å and in none at 10.94 Å. The real crystal's pattern can be another.", "The spins come out lying in the plane at right angles to c. Along c they cost 0.0028 meV per magnetic atom more, so K = −0.0014 MJ/m³, to within about 0.0008 from the k-points and their smearing. K is too near its error, so which direction is easier isn't settled. The order has less symmetry than the crystal, and this is for the domain whose spins are reversed by the shortest step along [011] and kept by that along [110].", "In meV per magnetic atom, the energy along a less that along c is made of +0.0020 from spin–orbit coupling in second variation and −0.0048 from the dipolar fields between the atoms (without a sample's shape). Half the change in each element's spin–orbit energy is Cs +0.0013, Na +0.0000, Mo +0.0075, Br −0.0071. That splits what two elements cause together equally between them, and would add up to the first part if second order were exact.", "Orbital moments are means over a site's atoms, projected on orthogonalised (Löwdin) atomic orbitals, in second variation, and positive where parallel to the atom's spin.", "The elements' parts nearly cancel, so second variation may be far off a self-consistent result.", "The dipolar part is summed over the spin density of the run without spin–orbit coupling. It leaves out each atom's field on itself, taking an atom to be all the points that lie nearest to it.", "In its projected form, r²SCAN sees the spin density only along the direction that is being tested, so a tilt of the spins away from that direction has no exchange field.", "The finest k-mesh has 216 points, with a smearing of 0.05 eV. The directions are compared by their free energies at that smearing. The PAW data and the cutoff, of 495 eV, are the defaults of the DFT code.", "The remaining notes are on the crystal's structure and ground state.", "The gap in r²SCAN+U+rVV10 may be too narrow, but a U on Mo or W can also open a gap in a crystal that is really a metal."]}, "run_times": {"this_property": ["r²SCAN single point (20 atoms, 3×3×3 k-mesh, spin-polarised): 8 s on 8 vCPUs (Intel Xeon).", "NumPy and SciPy, dipolar sum over the spin density: 8 s on 8 vCPUs (Intel Xeon).", "r²SCAN single point with force-theorem magnetic anisotropy, continued from the converged state (20 atoms, 3×3×3 k-mesh, 6×6×6 k-mesh for the non-self-consistent bands, spin-polarised): 79 s on 8 vCPUs (Intel Xeon).", "Together these used 13 vCPU-minutes."]}}